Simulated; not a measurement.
{"formula": "V3Cr3B8", "space_group": "Pmm2", "property": "magnetic moments under pressure", "method": {"name": "r²SCAN, from cells of slightly less and more volume with the shape and atoms relaxed, at 0 K", "program": "dft", "known_error": "In our tests of r²SCAN on three strongly magnetic metals, the net moment's fall with pressure was within 12% of the measured one in two of them, but three times too small in YFe₂, and in 29 crystals whose d ln m/d ln V was 1 or more, another meta-GGA found no magnetic order in half, and typically differed by a factor of two in the rest."}, "notes": ["The remaining notes are on the crystal's structure and ground state.", "r²SCAN puts the magnetic metals Cr, Fe and Co too low in energy beside many of their compounds, so one that has been made can seem unstable, most of all where that element is among its competing phases.", "r²SCAN can give a metal moments that are too large, or that the real one lacks, and can choose the wrong order."], "values": {"log_moment_slope_with_log_volume": 5.9, "hydrostatic_bulk_modulus_GPa": 271}, "structure": {"cell": {"a": 2.952, "b": 2.983, "c": 13.01}, "sites": [["V", "1a", 0, 0, 0], ["V", "1b", 0, 0.5, 0.3111], ["V", "1c", 0.5, 0, 0.8103], ["Cr", "1a", 0, 0, 0.625], ["Cr", "1d", 0.5, 0.5, 0.1233], ["Cr", "1d", 0.5, 0.5, 0.497], ["B", "1a", 0, 0, 0.1736], ["B", "1a", 0, 0, 0.4511], ["B", "1b", 0, 0.5, 0.7432], ["B", "1b", 0, 0.5, 0.8761], ["B", "1c", 0.5, 0, 0.2452], ["B", "1c", 0.5, 0, 0.3782], ["B", "1d", 0.5, 0.5, 0.6702], ["B", "1d", 0.5, 0.5, 0.9483]], "relaxed_in": "r²SCAN", "starting_structure": "a calculated one from the Materials Project"}, "ground_state": {"method": "r²SCAN", "program": "dft", "energy_above_hull_meV_per_atom": 4, "magnetic_order": "antiferromagnetic"}, "notes_on_the_results": {"notes": ["With 2% less and more volume (steps of 0.02 in ln V), and the shape and atoms relaxed, in the same magnetic order, the pressure changes by +5.67 and −5.15 GPa, which is a bulk modulus of 271 GPa. Each 1% of volume changes a by 0.28%, b by 0.42% and c by 0.29%.", "The integral of the spin density's size, which is 0.23 μB per atom, changes by −11.38% when squeezed and by +12.22% when stretched, so d ln m/d ln V is 5.90."]}, "run_times": {"this_property": ["r²SCAN relaxation in a fixed cell, 7 runs (28 atoms, 420 k-points, spin-polarised): from 3.0 min (3 steps) to 5.8 min (4 steps) on 16 vCPUs (AMD EPYC), summing to 31 min."]}}